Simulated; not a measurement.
{"formula": "CaMnSi2O6", "space_group": "C2/c", "property": "dielectric response", "method": {"name": "PBEsol+U (U = 3.9 eV on Mn) perturbation theory, at 0 K, in its magnetic order", "program": "dft", "known_error": "In our tests of PBEsol on magnetic insulators, nearly all with a U, the electronic permittivity was typically 17% above the measured one (17 crystals, whose mean errors ran from 5 to 40%), and the static one typically 15% off, mostly too high, and at worst by about 43% (19, many measured at room temperature)."}, "notes": ["The indices and the reflectance, at normal incidence, hold well below the gap and above the vibrations, and the polarisability is by Clausius and Mossotti's relation. A single permittivity is a mean over directions, and the single index and the reflectance follow from the mean electronic permittivity. The principal indices are listed lowest first, and the birefringence is their spread.", "Tensors have x along a and y in the plane of a and b, and a Born tensor is that of the atom at its site's listed position, with a row for each direction of the field. An element's sites are numbered in the structure's order.", "The listed frequencies are harmonic, at Γ and transverse, with each degenerate set given once. Stability away from Γ wasn't calculated.", "The remaining notes are on the crystal's structure and ground state.", "In our tests on oxides of divalent Mn or Ni, the gap in r²SCAN with a U was mostly too narrow, by up to 1.8 eV.", "r²SCAN+U can choose the wrong magnetic order, or give one to a crystal that really has none."], "structure": {"cell": {"a": 9.952, "b": 9.127, "c": 5.287, "beta": 105.08}, "sites": [["Ca", "4e", 0, 0.1987, 0.25], ["Mn", "4e", 0, 0.5951, 0.25], ["Si", "8f", 0.2125, 0.092, 0.7619], ["O", "8f", 0.1206, 0.4067, 0.1548], ["O", "8f", 0.1367, 0.2434, 0.6703], ["O", "8f", 0.1519, 0.0191, 0.0012]], "relaxed_in": "r²SCAN+U (U = 1.7 eV on Mn)", "starting_structure": "a measured one from the Crystallography Open Database"}, "values": {"static_permittivity": 9.57, "electronic_permittivity": 3.26, "ionic_permittivity": 6.3, "refractive_index": 1.81, "principal_refractive_indices": [1.784, 1.803, 1.831], "birefringence": 0.047, "reflectance_below_the_gap": 0.083, "electronic_polarisability_Å3_per_formula_unit": 11.9, "static_permittivity_tensor": [[10.5, 0, -0.89], [0, 9.18, 0], [-0.89, 0, 9.06]], "electronic_permittivity_tensor": [[3.24, 0, 0.08], [0, 3.25, 0], [0.08, 0, 3.3]], "born_charges_e": [{"site": "Ca", "mean": 2.48, "tensor": [[2.39, 0, 0.19], [0, 2.44, 0], [0.18, 0, 2.63]]}, {"site": "Mn", "mean": 2.4, "tensor": [[2.41, 0, 0.09], [0, 2.49, 0], [0.05, 0, 2.29]]}, {"site": "Si", "mean": 3.23, "tensor": [[3.19, -0.25, 0.04], [0.02, 3.09, -0.19], [0.1, -0.1, 3.39]]}, {"site": "O1", "mean": -1.89, "tensor": [[-2.29, 0.11, -0.26], [0.02, -1.65, -0.02], [-0.29, 0, -1.72]]}, {"site": "O2", "mean": -1.86, "tensor": [[-1.73, 0.55, -0.2], [0.54, -2.09, 0.16], [-0.17, 0.05, -1.75]]}, {"site": "O3", "mean": -1.92, "tensor": [[-1.57, -0.22, 0.28], [-0.17, -1.82, 0.63], [0.25, 0.7, -2.38]]}], "infrared_active_frequencies_cm-1": [116, 130, 164, 198, 212, 225, 232, 263, 279, 287, 323, 340, 369, 383, 421, 435, 463, 472, 474, 587, 648, 827, 878, 921, 929, 1014, 1030], "permittivity_that_each_adds": [0.83, 0.16, 0.49, 0.59, 0.1, 1.05, 0.06, 0.23, 0.0, 0.47, 0.24, 0.01, 0.17, 0.08, 0.66, 0.26, 0.03, 0.06, 0.03, 0.06, 0.01, 0.24, 0.06, 0.07, 0.15, 0.11, 0.08], "other_optical_frequencies_cm-1": [96, 111, 124, 134, 155, 165, 181, 209, 223, 256, 275, 286, 286, 313, 323, 356, 359, 417, 460, 464, 497, 517, 621, 675, 828, 874, 930, 981, 1000, 1004], "highest_polar_longitudinal_frequency_cm-1": 1099}, "measured": ["Measured: refractive index 1.71 (johannsenite, at 589 nm, least principal value).", "Measured: refractive index 1.738 (johannsenite, at 589 nm, greatest principal value)."], "ground_state": {"method": "r²SCAN+U", "program": "dft", "energy_above_hull_meV_per_atom": 0, "magnetic_order": "antiferromagnetic"}, "notes_on_the_results": {"notes": ["Perturbation theory here doesn't take r²SCAN+U with spin, so the crystal was relaxed again in PBEsol+U, with a U of 3.9 eV on Mn. These results are for that crystal, and the structure that is given is the one from which it began. The new cell is 0.1% smaller, and its gap on the k-mesh is 3.37 eV.", "Of the 6.30 that the ions add to the mean permittivity, 1.05 comes from the vibration at 225 cm⁻¹ (kinetic energy 45% O and 43% Mn), 0.83 from that at 116 cm⁻¹ (57% Ca, 21% O and 19% Mn) and 0.66 from that at 421 cm⁻¹ (70% O and 29% Si). The polar vibrations' mean frequency, weighted by what each adds and taken over inverse squares, is 206 cm⁻¹.", "The lowest optical vibration's kinetic energy is 62% Ca, 13% O, 13% Si and 11% Mn, and the highest one's 57% O and 43% Si.", "The structure's symmetry forbids piezoelectricity."]}, "run_times": {"this_property": ["PBEsol+U single point (20 atoms, 48 k-points, spin-polarised): 18 s on 4 vCPUs (AMD EPYC).", "PBEsol+U single point (20 atoms, 180 k-points, spin-polarised): 30 s on 16 vCPUs (Intel Xeon).", "PBEsol+U relaxation (20 atoms, 48 k-points, spin-polarised, 7 steps): 44 s on 16 vCPUs (AMD EPYC).", "PBEsol+U single point with band energies, 2 runs (20 atoms, 180 k-points, spin-polarised): 29 s (bands at 96 k-points) and 34 s (bands at 15 k-points) on 16 vCPUs (AMD EPYC).", "PBEsol+U DFPT Γ-point phonons, permittivity and Born charges with their ground state (20 atoms, 40 k-points, 256-point k-mesh for the field's response in a reduced basis, spin-polarised): 14 min on 16 vCPUs (Intel Xeon).", "Together these used 4.3 vCPU-hours."]}}